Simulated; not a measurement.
{"formula": "WOF3", "space_group": "P2_12_12_1", "property": "electric field gradients and quadrupole couplings", "method": {"name": "r²SCAN+U (U = 3 eV on W)", "program": "dft", "known_error": "In our tests on 74 crystals, none a known magnet or with a U, 83 quadrupole couplings lay typically 10% from the measured ones, but small ones can be far off, and in four salts with nearly degenerate d orbitals Fe's Mössbauer splittings were mostly 1.6 to 3 times too large."}, "notes": ["The gradients are for atoms at rest. Vzz is the tensor's principal value of largest size. A coupling is the size of eQVzz/h, for the isotope's tabulated quadrupole moment Q (Stone, IAEA, INDC(NDS)-0833, 2021). A site's number counts its element's sites in the structure's order.", "Spin–orbit coupling is left out, which can move the gradients at and beside W. In our tests it moved some heavy elements' by next to nothing, and Bi's in Bi₂Se₃ by over half.", "We haven't compared a gradient at W with measurement, so the known error doesn't cover it.", "The gradients are those of the magnetic state, whose order, uneven filling of the orbitals or slight distortion can give a site a gradient or an asymmetry that the structure's symmetry forbids. Where it makes a site's atoms differ, the largest is given. An NQR line leaves out the hyperfine field of that order, which would split it.", "The remaining notes are on the crystal's structure and ground state.", "The gap in r²SCAN+U may be too narrow, but a U on Mo or W can also open a gap in a crystal that is really a metal.", "The magnetic orders were compared without spin–orbit coupling, which is strong on W, and can change which is lowest.", "r²SCAN+U can choose the wrong magnetic order, or give one to a crystal that really has none.", "A U can give moments to a compound with one d electron that really has none, as it does the metal SrVO₃, and VO₂, whose ions really pair."], "caution": "The crystal's structure or ground state is in some doubt; see the notes after the results.", "values": {"sites": {"W": {"Vzz_1e21_V_per_m2": -24.3, "asymmetry": 0.13}, "O": {"Vzz_1e21_V_per_m2": 3.4, "asymmetry": 0.24, "Vzz_axis": "at 16° to its shortest bond (to W)", "isotope": "17O", "quadrupole_coupling_size_MHz": 2.1, "highest_NQR_line_MHz": 0.624}, "F1": {"Vzz_1e21_V_per_m2": 10.8, "asymmetry": 0.41}, "F2": {"Vzz_1e21_V_per_m2": 13.1, "asymmetry": 0.28}, "F3": {"Vzz_1e21_V_per_m2": 5.03, "asymmetry": 0.39}}}, "structure": {"cell": {"a": 5.103, "b": 5.556, "c": 9.226}, "sites": [["W", "4a", 0.1521, 0.1273, 0.1424], ["O", "4a", 0.0152, 0.3785, 0.2418], ["F", "4a", 0.0287, 0.898, 0.7407], ["F", "4a", 0.1714, 0.6447, 0.4978], ["F", "4a", 0.2606, 0.8948, 0.0098]], "relaxed_in": "r²SCAN+U (U = 3 eV on W)", "starting_structure": "a calculated one from the Alexandria database"}, "ground_state": {"method": "r²SCAN+U", "program": "dft", "energy_above_hull_meV_per_atom": 0, "magnetic_order": "antiferromagnetic"}, "notes_on_the_results": {"notes": ["By Löwdin's projections, O's p orbital along the axis of Vzz holds 1.57 electrons, and the two across it 1.64 each on average. These counts move charge from anions to cations, so they compare only between sites with like neighbours, and to about 0.03 electron. In our tests an imbalance of under 0.2 electron followed the gradient poorly.", "The remaining notes are on the crystal's structure and ground state.", "The electrons with a U may settle in several states, and this is the lowest that a search found in this cell."]}, "run_times": {"this_property": ["r²SCAN+U single point with electric field gradients (20 atoms, 168 k-points, spin-polarised): 68 s on 16 vCPUs (AMD EPYC).", "r²SCAN+U single point (20 atoms, 168 k-points, spin-polarised): 71 s on 16 vCPUs (AMD EPYC).", "Together these used 37 vCPU-minutes."]}}